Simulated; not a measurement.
{"formula": "CaFe2Cl8", "space_group": "C2/c", "property": "electric field gradients and quadrupole couplings", "method": {"name": "r²SCAN+U+rVV10 (U = 2.5 eV on Fe)", "program": "dft", "known_error": "In our tests on 74 crystals, none a known magnet or with a U, 83 quadrupole couplings lay typically 10% from the measured ones, but small ones can be far off, and in four salts with nearly degenerate d orbitals Fe's Mössbauer splittings were mostly 1.6 to 3 times too large."}, "notes": ["The gradients are for atoms at rest. Vzz is the tensor's principal value of largest size. A coupling is the size of eQVzz/h, for the isotope's tabulated quadrupole moment Q (Stone, IAEA, INDC(NDS)-0833, 2021). A site's number counts its element's sites in the structure's order.", "The gradients are those of the magnetic state, whose order, uneven filling of the orbitals or slight distortion can give a site a gradient or an asymmetry that the structure's symmetry forbids. Where it makes a site's atoms differ, the largest is given. An NQR line leaves out the hyperfine field of that order, which would split it.", "The remaining notes are on the crystal's structure and ground state.", "In our tests on five chlorides and bromides, the gap in r²SCAN with a U was up to 1.5 eV too narrow.", "r²SCAN+U+rVV10 can choose the wrong magnetic order, or give one to a crystal that really has none."], "caution": "The crystal's structure or ground state is in some doubt; see the notes after the results.", "structure": {"cell": {"a": 17.661, "b": 7.603, "c": 12.302, "beta": 133.27}, "sites": [["Ca", "4e", 0, 0.0363, 0.25], ["Fe", "8f", 0.0953, 0.2711, 0.0364], ["Cl", "8f", 0.0681, 0.2318, 0.682], ["Cl", "8f", 0.098, 0.2791, 0.2206], ["Cl", "8f", 0.1648, 0.5067, 0.0403], ["Cl", "8f", 0.1709, 0.028, 0.0453]], "relaxed_in": "r²SCAN+U+rVV10 (U = 2.5 eV on Fe)", "starting_structure": "a calculated one from the Alexandria database"}, "values": {"sites": {"Ca": {"Vzz_1e21_V_per_m2": -0.192, "asymmetry": 0.63, "isotope": "43Ca", "quadrupole_coupling_size_MHz": 0.189, "highest_NQR_line_MHz": 0.039}, "Fe": {"Vzz_1e21_V_per_m2": -4.59, "asymmetry": 0.5}, "Cl1": {"Vzz_1e21_V_per_m2": 9.21, "asymmetry": 0.5, "Vzz_axis": "towards a neighbouring Fe", "isotope": "35Cl", "quadrupole_coupling_size_MHz": 18.2, "highest_NQR_line_MHz": 9.47}, "Cl2": {"Vzz_1e21_V_per_m2": 10.3, "asymmetry": 0.23, "Vzz_axis": "towards a neighbouring Fe", "isotope": "35Cl", "quadrupole_coupling_size_MHz": 20.4, "highest_NQR_line_MHz": 10.3}, "Cl3": {"Vzz_1e21_V_per_m2": 9.64, "asymmetry": 0.07, "Vzz_axis": "towards a neighbouring Fe", "isotope": "35Cl", "quadrupole_coupling_size_MHz": 19.0, "highest_NQR_line_MHz": 9.53}, "Cl4": {"Vzz_1e21_V_per_m2": 9.16, "asymmetry": 0.51, "Vzz_axis": "towards a neighbouring Fe", "isotope": "35Cl", "quadrupole_coupling_size_MHz": 18.1, "highest_NQR_line_MHz": 9.43}}}, "ground_state": {"method": "r²SCAN+U+rVV10", "program": "dft", "energy_above_hull_meV_per_atom": 53, "magnetic_order": "antiferromagnetic"}, "notes_on_the_results": {"notes": ["By Löwdin's projections, Cl1's p orbital along the axis of Vzz holds 1.74 electrons, and the two across it 1.88 each on average; Cl2's p orbital along the axis of Vzz holds 1.74 electrons, and the two across it 1.89 each on average; Cl3's p orbital along the axis of Vzz holds 1.73 electrons, and the two across it 1.89 each on average. These counts move charge from anions to cations, so they compare only between sites with like neighbours, and to about 0.03 electron. In our tests an imbalance of under 0.2 electron followed the gradient poorly.", "The remaining notes are on the crystal's structure and ground state.", "The crystal's relaxation moved far from the starting structure."]}, "run_times": {"this_property": ["r²SCAN+U+rVV10 single point with electric field gradients (22 atoms, 72 k-points, spin-polarised): 67 s on 16 vCPUs (AMD EPYC).", "r²SCAN+U+rVV10 single point (22 atoms, 72 k-points, spin-polarised): 74 s on 16 vCPUs (AMD EPYC).", "Together these used 38 vCPU-minutes."]}}